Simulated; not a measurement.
{"material": "amorphous Si₅₄Mg₄₆ oxynitride with 38% N", "nominal_atomic_percent": {"Mg": 20.05, "N": 21.44, "O": 34.97, "Si": 23.54}, "how_its_cells_were_made": "The learned potential PET-MAD-S 1.6 cooled 6 melts of about 101 atoms (starting temperature 3700 to 3900 K) at 81 to 85 K/ps, with its pressure corrected to DFT's, to 45% of their starting temperature, and then to 300 K in a few ps. VASP, in r²SCAN+rVV10 without spin, then relaxed each glass's atoms and volume at 0 K. Springs kept the hot anions from pairing. So fast a quench leaves more disorder than a real glass has, and the composition may really crystallise or unmix.", "cell": "Number 6 of 6. One cell's values scatter about the glass's.", "atoms_in_the_cell": {"Mg": 20, "N": 22, "O": 35, "Si": 24}, "structure": {"method": "A learned potential's quench, last relaxed in r²SCAN+rVV10 by our DFT code.", "cubic_cell_side_angstrom": 10.539, "positions_angstrom": {"Mg": [[4.52, 6.77, 6.83], [3.32, 9.77, 5.92], [8.95, 0.43, 3.9], [7.83, 5.08, 0.33], [2.34, 4.52, 3.7], [3.62, 9.25, 10.21], [8.71, 7.67, 3.43], [1.27, 9.42, 2.25], [0.6, 8.45, 7.54], [3.51, 7.19, 2.04], [9.98, 0.86, 7.92], [1.53, 5.38, 6.89], [1.91, 2.28, 7.68], [6.6, 2.65, 2.68], [6.59, 4.84, 7.55], [9.3, 4.84, 3.02], [7.22, 7.93, 8.8], [2.91, 1.74, 4.32], [8.97, 6.44, 6.08], [7.55, 2.07, 6.08]], "N": [[5.6, 9.43, 8.8], [5.71, 9.94, 3.11], [1.56, 8.69, 5.67], [1.54, 7.43, 2.79], [7.89, 8.67, 1.69], [9.49, 6.52, 1.85], [8.72, 6.96, 9.87], [5.21, 8.75, 5.96], [0.44, 3.6, 6.73], [1.89, 8.64, 9.23], [5.89, 4.55, 3.35], [7.96, 1.0, 2.31], [1.16, 0.99, 6.11], [6.06, 1.69, 8.85], [3.72, 7.12, 10.47], [5.93, 5.71, 0.82], [4.42, 0.67, 6.91], [0.99, 6.28, 10.44], [8.64, 2.36, 7.79], [5.11, 3.08, 1.2], [5.64, 5.39, 5.75], [7.76, 9.14, 4.57]], "O": [[7.2, 10.49, 6.8], [9.71, 9.91, 6.24], [6.29, 10.53, 0.58], [5.74, 7.34, 3.73], [0.73, 4.85, 2.55], [9.34, 2.03, 5.01], [2.38, 2.57, 0.54], [2.08, 6.02, 5.12], [5.75, 6.46, 8.61], [0.74, 1.78, 9.14], [1.34, 0.1, 0.43], [8.47, 4.82, 6.9], [9.89, 4.51, 9.12], [2.82, 6.34, 8.05], [10.41, 2.04, 1.22], [3.18, 10.3, 4.1], [7.97, 6.0, 4.29], [10.19, 7.12, 4.75], [0.19, 10.18, 3.77], [3.66, 1.23, 2.3], [4.09, 0.74, 10.29], [3.8, 3.38, 4.8], [5.8, 3.13, 6.77], [1.28, 2.83, 4.17], [0.06, 6.59, 7.8], [6.38, 2.44, 4.59], [3.42, 9.21, 1.71], [8.29, 1.8, 10.32], [8.34, 3.59, 1.76], [10.11, 9.74, 8.85], [10.4, 8.76, 0.75], [3.56, 5.25, 2.26], [7.19, 4.08, 9.3], [8.1, 7.96, 7.05], [3.58, 3.0, 8.15]], "Si": [[0.64, 10.09, 5.33], [9.52, 3.82, 7.64], [1.25, 7.32, 4.53], [6.33, 5.89, 4.27], [5.38, 3.73, 5.03], [7.07, 10.1, 1.92], [2.32, 6.98, 9.51], [4.08, 10.25, 2.77], [8.17, 9.3, 6.17], [8.99, 7.78, 0.83], [1.06, 1.73, 0.16], [5.11, 6.32, 10.11], [6.06, 8.83, 4.41], [8.79, 2.07, 1.28], [3.89, 2.03, 0.86], [5.58, 9.99, 7.15], [7.52, 2.52, 9.08], [5.64, 0.34, 9.72], [0.65, 6.26, 1.75], [4.83, 2.14, 7.67], [10.15, 6.12, 9.34], [0.64, 9.45, 10.02], [5.02, 4.64, 1.87], [0.35, 2.43, 5.42]]}}, "density": {"method": "The volume that VASP's r²SCAN+rVV10 gave after the learned potential's quench.", "known_error": "It was 4% from the measured density (root mean square) in 45 oxide glasses and dense films.", "g_per_cm3": 2.88}, "thermal_conductivity": {"method": "Calculated by the harmonic theory of Allen and Feldman, in r²SCAN+rVV10 without spin, by our plane-wave PAW DFT code. That relaxed the cell's atoms again at its volume, to 0.003 eV/Å, and found its force constants by perturbation theory, at 500 eV and Γ. They were interpolated to 4×4×4 wavevectors, with the long-ranged forces of the Born charges. A mode's diffusivity sums its couplings to the others by the heat flux, and we gave that sum's delta function a Gaussian's standard deviation of 1.5 meV, which is four spacings of the lower half of the modes. The modes have Bose–Einstein statistics, and the structure is frozen at every temperature. Anharmonicity, the long free paths of sound waves, any electrons' heat and a film's interfaces are left out.", "known_error": "It usually reads low, and it failed its check on films. For about 55 bulk oxide glasses at room temperature, it gave a median 0.8 of the measured value, and 0.65 to 1.1 for eight in ten. About a quarter of those were measured as diffusivities, which we multiplied by our own heat capacities. For 19 oxide and nitride films the median was 0.8 too, but that range was 0.5 to 1.6, and it predicted the changes between one laboratory's films no better than assuming none. In–Zn and In–Ga–Zn oxides read 0.45 to 0.75, and no oxide of Hf or Zr could be checked. Other temperatures are nearly unchecked, and the cold values can be much lower still, as Si₃N₄'s was at 100 K.", "cautions": ["Some of these results are doubtful; see the notes after them."], "at_300_k_w_per_m_k": 1.15, "along_x_y_and_z_at_300_k_w_per_m_k": [1.15, 1.11, 1.18], "by_temperature_w_per_m_k": {"100 K": 0.498, "150 K": 0.75, "200 K": 0.928, "250 K": 1.05, "300 K": 1.15, "400 K": 1.26, "500 K": 1.33, "600 K": 1.38}, "notes_on_the_results": {"cautions": ["In this cell, halving or doubling the Gaussian changes the value at 100 K by 12%."]}}, "dielectric_response": {"method": "Perturbation theory in r²SCAN+rVV10 by our DFT code, on a shifted 2×2×2 mesh, with the ions' part from the harmonic modes at Γ. One soft mode can dominate that part in a cell.", "known_error": "These weren't themselves checked against measurements. In 356 oxide cells both constants were a median 2% above those of a method in VASP, whose static constant erred by about 25% against measured oxides. That one was 1.6 to 1.8 times too high for five of nine films with much La or Zr, and only 0.4 to 0.6 of the four highest measured constants, those of Nb₂O₅, SrTa₂O₆, LaLuO₃ and a bismuth borate.", "electronic_dielectric_constant": 3.13, "static_dielectric_constant": 8.32, "mean_born_charges_e": {"Mg": 2.05, "N": -2.21, "O": -1.87, "Si": 3.05}}, "run_times": ["r²SCAN+rVV10 relaxation, perturbation theory with a field and Allen–Feldman sums in our DFT code (101 atoms): 457 s on 16 vCPUs (AMD EPYC)."]}